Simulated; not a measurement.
{"formula": "HfZrCo2Zn", "space_group": "Imm2", "property": "altermagnetism and spin splitting", "method": {"name": "r²SCAN", "program": "dft", "known_error": "Its classing of a given order agreed with a second analysis for all 137 antiferromagnets in our tests, so it is as sure as the calculated order and structure."}, "notes": ["The values leave out spin–orbit coupling.", "The remaining notes are on the crystal's structure and ground state.", "r²SCAN puts the magnetic metals Cr, Fe and Co too low in energy beside many of their compounds, so one that has been made can seem unstable, most of all where that element is among its competing phases.", "r²SCAN can give a metal moments that are too large, or that the real one lacks, and can choose the wrong order."], "values": {"is_altermagnet": false, "largest_spin_moment_within_a_sphere_μB": 0.88}, "structure": {"cell": {"a": 4.106, "b": 5.122, "c": 7.432}, "sites": [["Hf", "2a", 0, 0, 0], ["Zr", "2a", 0, 0, 0.417], ["Co", "4d", 0, 0.2823, 0.7066], ["Zn", "2b", 0, 0.5, 0.2084]], "relaxed_in": "r²SCAN", "starting_structure": "a calculated one from the Open Quantum Materials Database"}, "ground_state": {"method": "r²SCAN", "program": "dft", "energy_above_hull_meV_per_atom": 72, "magnetic_order": "antiferromagnetic"}, "notes_on_the_results": {"notes": ["In the calculated order, spins are parallel out to 4.11 Å, and opposed in all of the Co–Co pairs at 4.26 Å and in none at 4.67 Å. The real crystal's pattern can be another.", "It isn't an altermagnet, since a translation takes one spin's atoms to the other's, which makes the two spins' bands the same at every k-point. None of the orders that were searched is one."]}}